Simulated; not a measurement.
{"formula": "Ho3Pd2Ga9", "space_group": "Immm", "property": "Bader charges", "method": {"name": "r²SCAN, with Bader's analysis of the density", "program": "our DFT code", "known_error": "In our tests on ten compounds of lanthanides with 4f in the core, our DFT code's charge on the lanthanide was 0.03 to 0.08 e higher than VASP's, and no other element's differed by more."}, "notes": ["Sites are numbered by element in the order of the structure's list, and are given only where an element's atoms differ by 0.05 e or more.", "A Bader charge is not an oxidation state: in a salt it's usually smaller, and in an alloy it also counts how the atoms share the space.", "Our own script averages the atoms' charges, and gives any maximum of the density on a bond between two like atoms of a non-metal or metalloid to those atoms.", "Electrons between the atoms, as in an electride, count as an atom's unless the density has a maximum there.", "The remaining notes are on the crystal's structure and ground state.", "Ho is calculated as trivalent, with its 4f electrons held in the core, so their moment and levels are left out. Its PAW file is pslibrary's, regenerated with an added f projector that was set by agreement with VASP."], "structure": {"cell": {"a": 4.237, "b": 9.408, "c": 12.438}, "sites": [["Ho", "2a", 0, 0, 0], ["Ho", "4i", 0, 0, 0.3023], ["Pd", "4h", 0, 0.1877, 0.5], ["Ga", "2d", 0.5, 0, 0.5], ["Ga", "8l", 0, 0.2811, 0.1382], ["Ga", "8l", 0, 0.3674, 0.3435]], "relaxed_in": "r²SCAN", "starting_structure": "a calculated one from the Materials Project"}, "values": {"mean_charges_e": {"Ho": 1.53, "Pd": -0.83, "Ga": -0.32}, "charges_of_unlike_sites_e": {"Ga1": -0.01, "Ga2": -0.29, "Ga3": -0.43}, "mean_basin_volumes_Å3": {"Ho": 16.5, "Pd": 19.6, "Ga": 17.7}}, "ground_state": {"method": "r²SCAN", "program": "our DFT code", "energy_above_hull_meV_per_atom": 0, "magnetic_order_without_4f_moments": "none"}, "run_times": {"this_property": ["Our DFT code, r²SCAN single point with Bader charges (14 atoms, 400 k-points): 32 s on 16 vCPUs (AMD EPYC)."]}}